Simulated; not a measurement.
{"series": "Cd in place of Zn at the dislocations of ZnTe", "what_changes": "the dislocation", "about": "These values are gathered from the members' own records, and the series may have further members that aren't given here. A pair of members is compared in the methods that have both. The methods disagree on it if two put it in opposite orders, each by more than any stated margin, and it's otherwise too close to tell if one is within that margin. Signs are counted likewise. A percentage is null where the mean size is within the margin. Agreement between methods doesn't show that they're right.", "quantities": [{"quantity": "the binding energy at the best place found, with the Fermi level at mid-gap unless a note says otherwise, in eV (positive for attraction)", "methods_and_checks": ["Plane-wave PAW DFT, on periodic arrays of dislocations 1 to 4 nm apart. r²SCAN relaxed the structures, and the other methods are single points. This kind of calculation missed its small check against measurements. In Si, r²SCAN binds neutral O 44% and neutral B 90% more strongly than measured, and neutral Au 53% more weakly, though measurements average over sites. A weaker check of sites, mostly against images of nitride alloys, passed with 9 of 10: in eight cases in GaN, AlN and diamond (four from one experiment) r²SCAN puts the solute on the observed side of the core, as its size alone would, and in GaN it picks the dislocation that gathers more Al, but not the one that gathers more Mg. Binding energies in other hosts, and the charge levels, are unchecked."], "members": [{"member": "30° Shockley partial (Te core)", "r²SCAN": 0.19, "HSE06": 0.17, "dielectric-dependent r²SCAN hybrid": 0.19}, {"member": "30° Shockley partial (Zn core)", "r²SCAN": 0.11, "HSE06": 0.1, "dielectric-dependent r²SCAN hybrid": 0.11}, {"member": "perfect screw dislocation (glide set)", "r²SCAN": 0.21, "HSE06": 0.2, "dielectric-dependent r²SCAN hybrid": 0.2}], "agreement": {"margin": 0.03, "all methods": {"on_each_member's_sign": {"agree": 3, "disagree": 0}, "on_each_pair's_order": {"agree": 2, "disagree": 0, "too_close_to_tell": 1}}, "HSE06 against r²SCAN": {"on_each_member's_sign": {"agree": 3, "disagree": 0}, "on_each_pair's_order": {"agree": 2, "disagree": 0, "too_close_to_tell": 1}, "mean_difference": -0.0133, "mean_absolute_difference_as_percent_of_the_mean_size": 7.8, "mean_absolute_difference_in_changes_between_members_as_percent_of_their_mean_size": 10.0}, "dielectric-dependent r²SCAN hybrid against r²SCAN": {"on_each_member's_sign": {"agree": 3, "disagree": 0}, "on_each_pair's_order": {"agree": 2, "disagree": 0, "too_close_to_tell": 1}, "mean_difference": -0.00333, "mean_absolute_difference_as_percent_of_the_mean_size": 2.0, "mean_absolute_difference_in_changes_between_members_as_percent_of_their_mean_size": 10.0}}}]}